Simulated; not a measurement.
{"formula": "CaAcAgTe3", "space_group": "P2_1/m", "property": "orbital make-up of the electronic states", "method": {"name": "r²SCAN+rVV10, with Löwdin's projections of the states", "program": "our DFT code", "known_error": "In our tests on 61 crystals, our DFT code and VASP agreed within 0.05 eV on a centre and 1 point on a share nine times in ten, but another choice of orbitals often changes a share by 10 to 60% of itself, and typically moves a centre by 0.1 eV, or by 0.3 for an early metal's d and 0.7 for a metal's p."}, "notes": ["Our DFT code projects the states on free atoms' orbitals, made orthogonal by Löwdin's method, and our own script averages over energy, so counts and shares are approximate.", "A shell's centre is the mean energy of the middle 80% of its filled states, over all its element's atoms, and its marks are the means around their 10% and 90% points. Its count includes its share of the bonds, so a formally empty shell has one too.", "Energies are from the valence-band top, and states are counted down to −12 eV, or −17 for Ac 6d, Te 5s and Te 5p. A shell may have gaps between its marks, so its centre is a mean and needn't be a level. Weight in a distant band can pull a mark far out, and the centre too.", "The shares of the highest filled and the lowest empty state are means over any states that are degenerate with them. Those within 0.3 eV can differ, since a flatter band nearby can outweigh that state.", "The rest of the states lies in shells that aren't named, such as most elements' outer s, or in no orbital, as between the atoms. Most metals' empty p shells aren't projected on, so their neighbours' counts and shares take in part of that weight.", "The empty d shell of Ca is projected on for the shares, and not for the counts.", "The d shells of Ca and Ac are wide enough to take in part of the neighbours' states, so their weight in the filled states can be too high.", "The f shell of Ac is empty in the free atom, so its count is mixed in from other states, and its weight in the filled states depends much on the projection.", "These states are calculated without spin–orbit coupling, which would split Te 5p.", "The remaining notes are on the crystal's structure and ground state.", "r²SCAN+rVV10 puts Cu's and Ag's filled d levels too high, so such a compound's gap is typically 0.6 to 1.1 eV too narrow, and can close.", "With spin–orbit coupling a gap in r²SCAN+rVV10 is usually too narrow, so it needn't be nearer the real one than the gap without."], "structure": {"cell": {"a": 9.079, "b": 4.47, "c": 9.881, "beta": 103.24}, "sites": [["Ag", "2e", 0.0786, 0.25, 0.0779], ["Ca", "2e", 0.6677, 0.25, 0.6609], ["Ac", "2e", 0.1873, 0.25, 0.7414], ["Te", "2e", 0.093, 0.25, 0.3696], ["Te", "2e", 0.5739, 0.25, 0.3353], ["Te", "2e", 0.7505, 0.25, 0.9899]], "relaxed_in": "r²SCAN+rVV10", "starting_structure": "a calculated one from the Alexandria database"}, "values": {"filled_shells": {"Ag 4d": {"electrons_per_atom": 9.9, "centre_eV": -4.16, "lower_mark_eV": -4.8, "upper_mark_eV": -2.6}, "Ac 6d": {"electrons_per_atom": 1.9, "centre_eV": null, "lower_mark_eV": null, "upper_mark_eV": -1.0}, "Ac 5f": {"electrons_per_atom": 0.5, "centre_eV": -2.79, "lower_mark_eV": -10.3, "upper_mark_eV": -0.7}, "Te 5s": {"electrons_per_atom": 1.7, "centre_eV": -10.47, "lower_mark_eV": -10.9, "upper_mark_eV": -9.1}, "Te 5p": {"electrons_per_atom": 4.8, "centre_eV": -1.95, "lower_mark_eV": -3.9, "upper_mark_eV": -0.7}}, "shares_within_0.3_eV_of_the_valence_band_top_percent": {"Te 5p": 78, "Ag 4d": 9, "Ac 6d": 6, "Ac 5f": 3, "Ca 3d": 2, "the rest": 2}, "shares_within_0.3_eV_of_the_conduction_band_bottom_percent": {"Ac 6d": 55, "Ca 3d": 22, "Te 5p": 10, "Ac 5f": 2, "Ag 4d": 1, "the rest": 10}, "shares_of_the_highest_filled_state_percent": {"Te 5p": 81, "Ag 4d": 10, "Ac 6d": 5, "Ac 5f": 3, "the rest": 1}, "shares_of_the_lowest_empty_state_percent": {"Ac 6d": 58, "Ca 3d": 22, "Te 5p": 7, "Ac 5f": 1, "the rest": 12}}, "ground_state": {"method": "r²SCAN+rVV10", "program": "our DFT code", "energy_above_hull_meV_per_atom": 21, "magnetic_order": "none"}, "notes_on_the_results": {"notes": ["Part of Ac 6d lies far down, among the s bands, which pull its lower mark down to −10.4 eV, and can pull its centre too, which comes out at −3.18 eV, so neither is given as a value."]}, "run_times": {"this_property": ["Our DFT code, r²SCAN+rVV10 single point with density of states, 2 runs (12 atoms, 54 k-points, 546-point k-mesh for the density of states): 33 to 47 s each on 16 vCPUs (AMD EPYC).", "Of these, the runs added for the analysis of the shells (methods run: r²SCAN+rVV10) used 13 vCPU-minutes.", "Of these, the runs added for the analysis of the band edges (methods run: r²SCAN+rVV10) used 8.8 vCPU-minutes.", "A calculation may also rest on runs that weren't added for it."]}}